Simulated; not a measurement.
{"formula": "LaFeP", "space_group": "P4/nmm", "property": "Bader charges", "method": {"name": "r²SCAN+rVV10, with Bader's analysis of the density", "program": "our DFT code", "known_error": "In our tests on over 100 crystals, our DFT code's and VASP's mean charges of an element differed by 0.01 e in the median, and by about 0.3 e at most, in perchlorates, where our DFT code's match a calculation with all the electrons."}, "notes": ["A Bader charge is not an oxidation state: in a salt it's usually smaller, and in an alloy it also counts how the atoms share the space.", "Our own script averages the atoms' charges, and gives any maximum of the density on a bond between two like atoms of a non-metal or metalloid to those atoms.", "Electrons between the atoms, as in an electride, count as an atom's unless the density has a maximum there.", "The remaining notes are on the crystal's structure and ground state.", "In square sheets of Fe in tetrahedra, r²SCAN gives moments that are too large, and often a gap. Real crystals with such sheets are mostly metals, with smaller moments or, as in FeSe and LiFeAs, no magnetic order."], "caution": "The crystal's structure or ground state is in some doubt; see the notes after the results.", "structure": {"origin_choice": 2, "cell": {"a": 3.827, "c": 8.367}, "sites": [["La", "2c", 0.25, 0.25, 0.2908], ["Fe", "2a", 0.75, 0.25, 0], ["P", "2c", 0.25, 0.25, 0.8648]], "relaxed_in": "r²SCAN+rVV10", "starting_structure": "a calculated one from the Alexandria database"}, "values": {"mean_charges_e": {"La": 1.12, "Fe": 0.12, "P": -1.24}, "mean_basin_volumes_Å3": {"La": 29.2, "Fe": 10.9, "P": 21.2}}, "ground_state": {"method": "r²SCAN+rVV10", "program": "our DFT code", "energy_above_hull_meV_per_atom": 318, "magnetic_order": "antiferromagnetic"}, "notes_on_the_results": {"notes": ["The remaining notes are on the crystal's structure and ground state.", "DFT often gives a metal weak moments that the real one lacks, so this one's may not be real."]}, "run_times": {"this_property": ["Our DFT code, r²SCAN+rVV10 single point with Bader charges (6 atoms, 648 k-points, spin-polarised): 96 s on 4 vCPUs (AMD EPYC)."]}}